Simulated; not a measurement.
{"formula": "Co7Al3", "space_group": "C2/m", "property": "Bader charges", "method": {"name": "r²SCAN, with Bader's analysis of the density", "program": "our DFT code", "known_error": "In our tests on over 100 crystals, our DFT code's and VASP's mean charges of an element differed by 0.01 e in the median, and by about 0.3 e at most, in perchlorates, where our DFT code's match a calculation with all the electrons."}, "notes": ["Sites are numbered by element in the order of the structure's list, and are given only where an element's atoms differ by 0.05 e or more.", "A Bader charge is not an oxidation state: in a salt it's usually smaller, and in an alloy it also counts how the atoms share the space.", "Our own script averages the atoms' charges, and gives any maximum of the density on a bond between two like atoms of a non-metal or metalloid to those atoms.", "Electrons between the atoms, as in an electride, count as an atom's unless the density has a maximum there.", "The remaining notes are on the crystal's structure and ground state.", "r²SCAN puts the magnetic metals Cr, Fe and Co too low in energy beside many of their compounds, so one that has been made can seem unstable, most of all where that element is among its competing phases.", "r²SCAN can give a metal moments that are too large, or that the real one lacks, and can choose the wrong order."], "structure": {"cell": {"a": 12.051, "b": 4.012, "c": 4.911, "beta": 105.77}, "sites": [["Co", "2a", 0, 0, 0], ["Co", "4i", 0.2006, 0, 0.8057], ["Co", "4i", 0.4028, 0, 0.6054], ["Co", "4i", 0.4001, 0, 0.1003], ["Al", "2c", 0, 0, 0.5], ["Al", "4i", 0.2014, 0, 0.3009]], "relaxed_in": "r²SCAN", "starting_structure": "a calculated one from the Alexandria database"}, "values": {"mean_charges_e": {"Co": -0.82, "Al": 1.92}, "charges_of_unlike_sites_e": {"Co1": -0.9, "Co2": -1.22, "Co3": -1.2, "Co4": -0.01}, "mean_basin_volumes_Å3": {"Co": 14.0, "Al": 5.4}}, "ground_state": {"method": "r²SCAN", "program": "our DFT code", "energy_above_hull_meV_per_atom": 34, "magnetic_order": "ferromagnetic"}, "run_times": {"this_property": ["Our DFT code, r²SCAN single point with Bader charges (10 atoms, 800 k-points, spin-polarised): 66 s on 16 vCPUs (AMD EPYC)."]}}